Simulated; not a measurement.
{"formula": "Ba2YTi3O8", "space_group": "P4/mmm", "property": "a calculation that gave no result", "of": {"calculation": "magnetocrystalline anisotropy", "settings": {"functional": "r2SCAN", "self-consistent": false}}, "method": {"name": "magnetocrystalline anisotropy, for the crystal as relaxed in r²SCAN+U (U = 1.4 eV on Ti)", "program": "dft"}, "notes": ["The remaining notes are on the crystal's structure and ground state.", "r²SCAN+U can choose the wrong magnetic order, or give one to a crystal that really has none.", "A U can give moments to a compound with one d electron that really has none, as it does the metal SrVO₃, and VO₂, whose ions really pair."], "caution": "The crystal's structure or ground state is in some doubt; see the notes after the results.", "structure": {"cell": {"a": 3.964, "c": 11.554}, "sites": [["Ba", "2g", 0, 0, 0.3306], ["Y", "1a", 0, 0, 0], ["Ti", "1d", 0.5, 0.5, 0.5], ["Ti", "2h", 0.5, 0.5, 0.1478], ["O", "2e", 0, 0.5, 0.5], ["O", "2h", 0.5, 0.5, 0.3161], ["O", "4i", 0, 0.5, 0.127]], "relaxed_in": "r²SCAN+U (U = 1.4 eV on Ti)", "starting_structure": "a calculated one from the Materials Project"}, "ground_state": {"method": "r²SCAN+U", "program": "dft", "energy_above_hull_meV_per_atom": 39, "magnetic_order": "antiferromagnetic", "kind_of_order_is_decided_in_this_method": false}, "notes_on_the_results": {"notes": ["The anisotropy is not settled, since the spins' response to spin–orbit coupling could not be solved.", "The remaining notes are on the crystal's structure and ground state.", "The lowest calculated mixture of competing phases rests on the fitted energy of Ti, with which that metal's compounds are usually off by 0.1 eV for each of its atoms, and seldom by over 0.3. Alloys and other metal-rich compounds of Ti are left out in r²SCAN+U, and one of them might lower the mixture.", "The magnetic order is undecided, since the lowest states are too close to rank with confidence.", "The crystal comes out as a metal with its U, which suits insulators: a U favours moments, and an order of charges or orbitals that would open a gap can be missed."]}, "run_times": {"this_calculation": ["r²SCAN single point with force-theorem magnetic anisotropy, stopped by an error (28 atoms, 98 k-points, spin-polarised): 61 s on 16 vCPUs (AMD EPYC)."]}}